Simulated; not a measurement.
{"formula": "SrGa2Si2O8", "space_group": "P2_1/c", "property": "lattice thermal conductivity", "of": {"temperature_K": 300}, "method": {"name": "the phonons' Boltzmann equation with three-phonon, four-phonon and isotope scattering, and wave-like tunnelling between branches, on forces from r²SCAN", "program": "The DFT code, phono3py 4.13 and FourPhonon 1.3, with our own scripts for the force constants", "known_error": "In our test of r²SCAN near 300 K on 44 crystals that are bonded in three dimensions, it lay typically 13% above single crystals' measured values and 50% above polycrystals', and one in ten was off by a factor of 2."}, "notes": ["The crystal is taken as perfectly ordered, and any mixing of its elements on one kind of site, as in a solid solution, would usually lower the conductivity, and greatly if their masses differ widely.", "The conductivity is a mean over directions, for the perfect lattice as it is at 0 K, whether or not that survives to this temperature.", "The force constants were fitted to the forces in 70 randomly displaced supercells, with Born charges found by perturbation theory with r²SCAN.", "The strongest bonds set the cubic forces' share, which says little of a loosely held atom.", "The carriers' medians are weighted by the heat that each mode carries, and that of the free path needn't be the product of the other two. These medians follow whichever modes still carry the heat, so more scattering can raise them.", "Branches are counted from the lowest at each wavevector.", "The phonons' mesh has 75 wavevectors, and a listed mode's share of the heat is that of all its equivalent wavevectors together. The modes nearest Γ also stand for the longer waves that the mesh misses, so their shares, and those of the lowest frequencies, depend on the mesh.", "Tunnelling between branches is in the conductivity, and is left out of the shares of the heat and of the medians.", "An element's sites are numbered in the order in which the structure lists them.", "Wavevectors q are in the reciprocal axes of the conventional cell.", "The remaining notes are on the crystal's structure and ground state.", "The gap in r²SCAN is typically 20 to 30% too narrow, by our tests."], "caution": "The crystal's structure or ground state is in some doubt; see the notes after the results.", "values": {"conductivity_W_per_m_K": 3.0, "conductivity_by_axis_W_per_m_K": {"a": 3.0, "b": 2.6, "c": 3.5}, "principal_conductivities_W_per_m_K": [2.6, 2.9, 3.6], "isotopically_pure_conductivity_W_per_m_K": 3.0, "conductivity_in_100_nm_grains_W_per_m_K": 2.1, "conductivity_by_axis_within_one_100_nm_grain_W_per_m_K": {"a": 2.2, "b": 1.9, "c": 2.1}, "frequency_below_which_heat_is_carried_in_100_nm_grains_cm-1": {"50%": 55, "90%": 163}, "percent_of_heat_by_the_lowest_three_branches_in_100_nm_grains": 65, "lattice_thermal_diffusivity_mm2_per_s": 1.5, "isochoric_heat_capacity_MJ_per_m3_K": 2.04, "heat_carriers": {"median_free_path_nm": 36, "median_speed_km_per_s": 2.7, "median_lifetime_ps": 13, "percent_of_heat_capacity_that_carries_half_the_heat": 0.53}, "frequency_below_which_heat_is_carried_cm-1": {"50%": 45, "90%": 130}, "percent_of_heat_by_frequency_cm-1": {"0 to 40": 32, "40 to 60": 39, "60 to 80": 9, "80 to 100": 4, "100 to 120": 3, "120 to 140": 2, "140 to 160": 2, "160 to 180": 2, "180 to 200": 1, "over 200": 4}, "percent_of_heat_by_branch": {"1": 30, "2": 35, "3": 11, "4": 2, "5": 1, "6": 1, "7 to 156": 19}, "modes_that_carry_the_most_heat": [{"branch": 2, "at": "q = (0, 0, 1/5)", "equivalent_wavevectors": 2, "frequency_cm-1": 27, "speed_km_per_s": 3.5, "lifetime_ps": 97, "percent_of_heat": 9.4}, {"branch": 1, "at": "q = (0, 0, 1/5)", "equivalent_wavevectors": 2, "frequency_cm-1": 21, "speed_km_per_s": 2.8, "lifetime_ps": 82, "percent_of_heat": 5.2}, {"branch": 1, "at": "q = (1/5, 0, 0)", "equivalent_wavevectors": 2, "frequency_cm-1": 22, "speed_km_per_s": 2.8, "lifetime_ps": 62, "percent_of_heat": 4.1}, {"branch": 2, "at": "q = (0, 1/3, 0)", "equivalent_wavevectors": 2, "frequency_cm-1": 41, "speed_km_per_s": 3.2, "lifetime_ps": 28, "percent_of_heat": 4.1}, {"branch": 3, "at": "q = (1/5, 0, 0)", "equivalent_wavevectors": 2, "frequency_cm-1": 45, "speed_km_per_s": 5.3, "lifetime_ps": 13, "percent_of_heat": 3.2}, {"branch": 2, "at": "q = (1/5, 1/3, 0)", "equivalent_wavevectors": 4, "frequency_cm-1": 45, "speed_km_per_s": 2.7, "lifetime_ps": 18, "percent_of_heat": 2.8}, {"branch": 2, "at": "q = (1/5, 0, 0)", "equivalent_wavevectors": 2, "frequency_cm-1": 26, "speed_km_per_s": 3.3, "lifetime_ps": 30, "percent_of_heat": 2.8}, {"branch": 1, "at": "q = (0, 1/3, 1/5)", "equivalent_wavevectors": 4, "frequency_cm-1": 41, "speed_km_per_s": 3.0, "lifetime_ps": 13, "percent_of_heat": 2.5}], "heat_capacity_weighted_anharmonic_linewidth_percent_of_frequency": 1.6, "cubic_forces_at_classical_thermal_displacements_percent_of_harmonic": 14, "four_phonon_percent_of_heat_carrying_phonons_scattering": 11, "tunnelling_percent_of_conductivity": 11}, "structure": {"cell": {"a": 8.406, "b": 9.512, "c": 9.01, "beta": 90.72}, "sites": [["Sr", "4e", 0.2484, 0.0865, 0.1113], ["Ga", "4e", 0.0731, 0.6902, 0.0534], ["Ga", "4e", 0.4305, 0.0747, 0.7282], ["Si", "4e", 0.0595, 0.0817, 0.7435], ["Si", "4e", 0.4463, 0.7008, 0.062], ["O", "4e", 0.0115, 0.0689, 0.3098], ["O", "4e", 0.0593, 0.6285, 0.6232], ["O", "4e", 0.0635, 0.1932, 0.6074], ["O", "4e", 0.2365, 0.0741, 0.8197], ["O", "4e", 0.2747, 0.6441, 0.0067], ["O", "4e", 0.4261, 0.1965, 0.5727], ["O", "4e", 0.4382, 0.6363, 0.6193], ["O", "4e", 0.4842, 0.0985, 0.3058]], "relaxed_in": "r²SCAN", "starting_structure": "a calculated one from the Materials Project"}, "ground_state": {"method": "r²SCAN", "program": "dft", "energy_above_hull_meV_per_atom": 0, "magnetic_order": "none"}, "notes_on_the_results": {"notes": ["The direction of the lowest principal value lies along b.", "The conductivity would be 12% higher without four-phonon scattering, and unchanged in the relaxation-time approximation.", "Our own correction for the longest sound waves, which phono3py's mesh samples poorly, gives 17% of the conductivity.", "The grains' walls are taken to scatter every phonon. The conductivity in grains includes 0.34 W/(m K) of tunnelling, which was calculated again with the walls' scattering added to the modes' widths. The values by axis within one grain include tunnelling.", "Tunnelling isn't calculated again for the mean values without four-phonon scattering and with one isotope of each element, but is held at 0.34 W/(m K).", "By the fitted force constants, the lowest optical mode at Γ is 64 cm⁻¹, moving the atoms mostly along c, with 47% of its kinetic energy on O (16% on O2), 36% on Ga (20% on Ga2 and 16% on Ga1) and 12% on Si; and the lowest mode of the waves that double the cell, at q = (0, 0, 1/2), is 49 cm⁻¹, moving the atoms mostly along a, with 33% of its kinetic energy on Ga (19% on Ga2 and 14% on Ga1), 29% on O, 26% on Sr and 12% on Si. A mode can be low because its atoms are heavy, so these shares needn't show which atom is held most loosely.", "A separate calculation of its harmonic spectrum, by frozen waves, found no imaginary mode at its own wavevectors.", "The remaining notes are on the crystal's structure and ground state.", "Learned potentials relaxed some other structures of this formula and put them higher, and DFT didn't calculate them, so one may still be lower."]}, "run_times": {"this_property": ["Drawing of randomly displaced supercells: 11 s on 4 vCPUs (AMD EPYC).", "r²SCAN single point, 74 runs: from 11 s (156 atoms, 1 k-point) to 83 s (260 atoms, 4 k-points) on 16 vCPUs (AMD EPYC), summing to 38 min.", "r²SCAN DFPT permittivity and Born charges with their ground state (52 atoms, 16 k-points, further k-points of its own for the field's response): 47 s on 16 vCPUs (AMD EPYC).", "phono3py and FourPhonon, phonon Boltzmann transport with three-phonon scattering and randomly sampled four-phonon processes, after a fit of force constants to given forces (52 atoms, 75 three-phonon q-points): 35 min on 16 vCPUs (AMD EPYC).", "Together these used 20 vCPU-hours."]}}